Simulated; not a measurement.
{"formula": "BaAl2SnS6", "space_group": "C2/c", "property": "lattice thermal conductivity", "of": {"temperature_K": 600}, "method": {"name": "the phonons' Boltzmann equation with three-phonon, four-phonon and isotope scattering, and wave-like tunnelling between branches, on forces from r²SCAN+rVV10", "program": "The DFT code, phono3py 4.13 and FourPhonon 1.3, with our own scripts for the force constants", "known_error": "In our test of r²SCAN near 300 K on 7 crystals with such strongly damped phonons, it was typically a factor of 1.4 from the measured value, and mostly too low."}, "notes": ["The crystal is taken as perfectly ordered, and any mixing of its elements on one kind of site, as in a solid solution, would usually lower the conductivity, and greatly if their masses differ widely.", "The conductivity is a mean over directions, for the perfect lattice as it is at 0 K, whether or not that survives to this temperature.", "The force constants were fitted to the forces in 70 randomly displaced supercells, with Born charges found by perturbation theory with r²SCAN.", "The strongest bonds set the cubic forces' share, which says little of a loosely held atom.", "The carriers' medians are weighted by the heat that each mode carries, and that of the free path needn't be the product of the other two. These medians follow whichever modes still carry the heat, so more scattering can raise them.", "Branches are counted from the lowest at each wavevector.", "The phonons' mesh has 350 wavevectors, and a listed mode's share of the heat is that of all its equivalent wavevectors together. The modes nearest Γ also stand for the longer waves that the mesh misses, so their shares, and those of the lowest frequencies, depend on the mesh.", "Tunnelling between branches is in the conductivity, and is left out of the shares of the heat and of the medians.", "Wavevectors q are in the reciprocal axes of the conventional cell.", "The values leave out spin–orbit coupling."], "caution": "Some of these results are doubtful; see the notes after them.", "structure": {"cell": {"a": 12.638, "b": 11.273, "c": 6.945, "beta": 107.38}, "sites": [["Ba", "4e", 0, 0.1765, 0.25], ["Al", "8f", 0.2087, 0.0912, 0.7791], ["Sn", "4e", 0, 0.6034, 0.25], ["S", "8f", 0.1034, 0.4162, 0.1323], ["S", "8f", 0.1487, 0.2753, 0.6708], ["S", "8f", 0.1375, 0.0329, 0.0179]], "relaxed_in": "r²SCAN+rVV10", "starting_structure": "a calculated one from the Alexandria database"}, "values": {"conductivity_W_per_m_K": 1.1, "conductivity_by_axis_W_per_m_K": {"a": 0.99, "b": 0.94, "c": 1.3}, "principal_conductivities_W_per_m_K": [0.94, 0.99, 1.4], "isotopically_pure_conductivity_W_per_m_K": 1.1, "conductivity_in_100_nm_grains_W_per_m_K": 0.9, "conductivity_by_axis_within_one_100_nm_grain_W_per_m_K": {"a": 0.79, "b": 0.77, "c": 1.1}, "frequency_below_which_heat_is_carried_in_100_nm_grains_cm-1": {"50%": 43, "90%": 187}, "percent_of_heat_by_the_lowest_three_branches_in_100_nm_grains": 58, "lattice_thermal_diffusivity_mm2_per_s": 0.66, "isochoric_heat_capacity_MJ_per_m3_K": 1.7, "heat_carriers": {"median_free_path_nm": 20, "median_speed_km_per_s": 2.5, "median_lifetime_ps": 7.4, "percent_of_heat_capacity_that_carries_half_the_heat": 0.35}, "frequency_below_which_heat_is_carried_cm-1": {"50%": 36, "90%": 150}, "percent_of_heat_by_frequency_cm-1": {"0 to 50": 68, "50 to 100": 18, "100 to 150": 4, "150 to 200": 3, "200 to 250": 1, "250 to 300": 1, "over 300": 5}, "percent_of_heat_by_branch": {"1": 17, "2": 27, "3": 23, "4": 5, "5": 3, "6": 3, "7 to 60": 21}, "modes_that_carry_the_most_heat": [{"branch": 3, "at": "q = (0, 0, 1/7)", "equivalent_wavevectors": 2, "frequency_cm-1": 36, "speed_km_per_s": 4.7, "lifetime_ps": 20, "percent_of_heat": 5.3}, {"branch": 3, "at": "q = (1/5, 0, 0)", "equivalent_wavevectors": 2, "frequency_cm-1": 27, "speed_km_per_s": 4.8, "lifetime_ps": 24, "percent_of_heat": 5.0}, {"branch": 3, "at": "q = (0, 1/5, 0)", "equivalent_wavevectors": 2, "frequency_cm-1": 29, "speed_km_per_s": 4.8, "lifetime_ps": 19, "percent_of_heat": 4.6}, {"branch": 1, "at": "q = (0, 0, 1/7)", "equivalent_wavevectors": 2, "frequency_cm-1": 20, "speed_km_per_s": 2.8, "lifetime_ps": 29, "percent_of_heat": 2.8}, {"branch": 2, "at": "q = (0, 1/5, 0)", "equivalent_wavevectors": 2, "frequency_cm-1": 18, "speed_km_per_s": 3.0, "lifetime_ps": 30, "percent_of_heat": 2.8}, {"branch": 2, "at": "q = (1/5, 1/5, 0)", "equivalent_wavevectors": 4, "frequency_cm-1": 21, "speed_km_per_s": 2.5, "lifetime_ps": 24, "percent_of_heat": 2.6}, {"branch": 3, "at": "q = (1/5, 0, −1/7)", "equivalent_wavevectors": 2, "frequency_cm-1": 38, "speed_km_per_s": 4.6, "lifetime_ps": 10, "percent_of_heat": 2.5}, {"branch": 2, "at": "q = (0, 1/5, 1/7)", "equivalent_wavevectors": 4, "frequency_cm-1": 26, "speed_km_per_s": 2.8, "lifetime_ps": 16, "percent_of_heat": 2.5}], "heat_capacity_weighted_anharmonic_linewidth_percent_of_frequency": 4.6, "cubic_forces_at_classical_thermal_displacements_percent_of_harmonic": 26, "four_phonon_percent_of_heat_carrying_phonons_scattering": 13, "tunnelling_percent_of_conductivity": 24}, "ground_state": {"method": "r²SCAN+rVV10", "program": "dft", "energy_above_hull_meV_per_atom": 83, "magnetic_order": "none"}, "notes_on_the_results": {"notes": ["The direction of the lowest principal value lies along b.", "The conductivity would be 12% higher without four-phonon scattering, and unchanged in the relaxation-time approximation.", "Our own correction for the longest sound waves, which phono3py's mesh samples poorly, gives 14% of the conductivity.", "The grains' walls are taken to scatter every phonon. The conductivity in grains includes 0.27 W/(m K) of tunnelling, which was calculated again with the walls' scattering added to the modes' widths. The values by axis within one grain include tunnelling.", "Tunnelling isn't calculated again for the mean values without four-phonon scattering and with one isotope of each element, but is held at 0.27 W/(m K).", "By the fitted force constants, the lowest optical mode at Γ is 44 cm⁻¹, with 72% of its kinetic energy on Ba and 19% on S; and the lowest mode of the waves that double the cell, at q = (1/2, 1/2, 0), is 36 cm⁻¹, with 50% of its kinetic energy on Ba, 27% on S and 15% on Sn. Under 40 cm⁻¹ the fit can be off by tens of cm⁻¹, and can hide a weak instability. A mode can be low because its atoms are heavy, so these shares needn't show which atom is held most loosely.", "At 600 K its phonons are strongly damped. Heat then also shifts their frequencies, which is left out, and can change the value by a third or more.", "A separate calculation of its harmonic spectrum, by frozen waves, found no imaginary mode at its own wavevectors.", "The remaining notes are on the crystal's structure and ground state.", "The crystal's relaxation moved far from the starting structure.", "At its size, the gap in r²SCAN+rVV10 is typically 20 to 40% too narrow, by our tests, and can be under half the real one."]}, "run_times": {"this_property": ["Drawing of randomly displaced supercells: 2 s on 4 vCPUs (Intel Xeon).", "r²SCAN+rVV10 single point, 74 runs: from 6 s (60 atoms, 4 k-points) to 43 s (100 atoms, 9 k-points) on 16 vCPUs, summing to 19 min.", "r²SCAN DFPT permittivity and Born charges with their ground state (20 atoms, 48 k-points, further k-points of its own for the field's response): 1.7 min on 16 vCPUs (Intel Xeon).", "phono3py and FourPhonon, phonon Boltzmann transport with three-phonon scattering and randomly sampled four-phonon processes, after a fit of force constants to given forces (20 atoms, 350 three-phonon q-points): 3.7 min on 16 vCPUs (AMD EPYC).", "Together these used 6.6 vCPU-hours."]}}